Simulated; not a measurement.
{"series": "Wet etching by HF, with 3 further water molecules: Si(OH)₃ bound to SiH₃ through a bridge", "what_changes": "the bridge", "about": "These values are gathered from the members' own records, and the series may have further members that aren't given here. A pair of members is compared in the methods that have both. The methods disagree on it if two put it in opposite orders, each by more than any stated margin, and it's otherwise too close to tell if one is within that margin. Signs are counted likewise. A percentage is null where the mean size is within the margin. Agreement between methods doesn't show that they're right.", "quantities": [{"quantity": "the free-energy barrier at 25 °C, in kJ/mol, as the largest rise from the separate reactants, their complex or an intermediate", "methods_and_checks": ["Each cluster is a free molecule, whose name gives the bond that breaks after a dash, or as atoms 1 and 2 of its SMILES, and one step's rate isn't a film's etch rate. The functionals' values are def2-TZVPD single points by PySCF 2.15.1, in SMD water unless another continuum is named, on B3LYP-D4's structures, which a learned potential proposed, and with B3LYP-D4's vibrations. Any CCSD(T) is Psi4 1.11's DLPNO, with MP2's correction to the basis limit and ωB97M-V's solvation. The separate reactants are the cluster alone, and the etchant with its waters, each at 1 mol/L but for water, which is pure. Every method's barrier is along the path whose top is the lowest found by ωB97M-V, though it may start from a minimum beside that path, and every method's highest free energy is on that same path, which needn't be the lowest by the other methods. These calculations missed their check against measurements. ωB97M-V's barriers are 13 kJ/mol (17%) off on average for molecules in water, and order 49 of 53 clearly different pairs rightly, but its differences are about as far off as the measured ones are large. Against films' etch rates it's 27 kJ/mol (30%) off for Si, Ge and their compounds, and 44 (54%) too low for metals' oxides. It orders only 24 of 35 clear pairs of films rightly, and wrongly makes nitride faster than silica in dilute HF, and Ge slower than Si in H₂O₂."], "members": [{"member": "Si(OH)₃–OSiH₃", "note": "Associative.", "ωB97M-V": 56.7, "PBE0-D3(BJ)": 58.3, "r²SCAN-D4": 49.1, "LC-ωPBE-D3(BJ)": 59.0, "CCSD(T)": 66.8, "ωB97M-V in C-PCM": 67.5}, {"member": "Si(OH)₃–NHSiH₃", "note": "Associative.", "ωB97M-V": 46.3, "PBE0-D3(BJ)": 49.4, "r²SCAN-D4": 39.7, "LC-ωPBE-D3(BJ)": 49.3, "CCSD(T)": 53.7, "ωB97M-V in C-PCM": 48.4}, {"member": "Si(OH)₃–N(SiH₃)₂", "note": "Associative.", "ωB97M-V": 61.9, "PBE0-D3(BJ)": 63.1, "r²SCAN-D4": 55.0, "LC-ωPBE-D3(BJ)": 62.5, "CCSD(T)": 74.9, "ωB97M-V in C-PCM": 76.0}, {"member": "Si(OH)₃–CH₂SiH₃", "note": "Dissociative.", "ωB97M-V": 156.4, "PBE0-D3(BJ)": 148.8, "r²SCAN-D4": 137.4, "LC-ωPBE-D3(BJ)": 157.5, "CCSD(T)": 166.7, "ωB97M-V in C-PCM": 162.3}], "agreement": {"margin": 4.0, "all methods": {"on_each_member's_sign": {"agree": 4, "disagree": 0}, "on_each_pair's_order": {"agree": 5, "disagree": 0, "too_close_to_tell": 1}}, "PBE0-D3(BJ) against ωB97M-V": {"on_each_member's_sign": {"agree": 4, "disagree": 0}, "on_each_pair's_order": {"agree": 6, "disagree": 0}, "mean_difference": -0.425, "mean_absolute_difference_as_percent_of_the_mean_size": 4.2, "mean_absolute_difference_in_changes_between_members_as_percent_of_their_mean_size": 9.7}, "r²SCAN-D4 against ωB97M-V": {"on_each_member's_sign": {"agree": 4, "disagree": 0}, "on_each_pair's_order": {"agree": 6, "disagree": 0}, "mean_difference": -10.0, "mean_absolute_difference_as_percent_of_the_mean_size": 12.5, "mean_absolute_difference_in_changes_between_members_as_percent_of_their_mean_size": 11.3}, "LC-ωPBE-D3(BJ) against ωB97M-V": {"on_each_member's_sign": {"agree": 4, "disagree": 0}, "on_each_pair's_order": {"agree": 5, "disagree": 0, "too_close_to_tell": 1}, "mean_difference": 1.75, "mean_absolute_difference_as_percent_of_the_mean_size": 2.2, "mean_absolute_difference_in_changes_between_members_as_percent_of_their_mean_size": 2.5}, "CCSD(T) against ωB97M-V": {"on_each_member's_sign": {"agree": 4, "disagree": 0}, "on_each_pair's_order": {"agree": 6, "disagree": 0}, "mean_difference": 10.2, "mean_absolute_difference_as_percent_of_the_mean_size": 12.7, "mean_absolute_difference_in_changes_between_members_as_percent_of_their_mean_size": 5.1}, "ωB97M-V in C-PCM against ωB97M-V": {"on_each_member's_sign": {"agree": 4, "disagree": 0}, "on_each_pair's_order": {"agree": 6, "disagree": 0}, "mean_difference": 8.23, "mean_absolute_difference_as_percent_of_the_mean_size": 10.2, "mean_absolute_difference_in_changes_between_members_as_percent_of_their_mean_size": 12.2}}}, {"quantity": "the path's highest free energy above the separate reactants at 25 °C, in kJ/mol", "methods_and_checks": ["Each cluster is a free molecule, whose name gives the bond that breaks after a dash, or as atoms 1 and 2 of its SMILES, and one step's rate isn't a film's etch rate. The functionals' values are def2-TZVPD single points by PySCF 2.15.1, in SMD water unless another continuum is named, on B3LYP-D4's structures, which a learned potential proposed, and with B3LYP-D4's vibrations. Any CCSD(T) is Psi4 1.11's DLPNO, with MP2's correction to the basis limit and ωB97M-V's solvation. The separate reactants are the cluster alone, and the etchant with its waters, each at 1 mol/L but for water, which is pure. Every method's barrier is along the path whose top is the lowest found by ωB97M-V, though it may start from a minimum beside that path, and every method's highest free energy is on that same path, which needn't be the lowest by the other methods. These calculations missed their check against measurements. ωB97M-V's barriers are 13 kJ/mol (17%) off on average for molecules in water, and order 49 of 53 clearly different pairs rightly, but its differences are about as far off as the measured ones are large. Against films' etch rates it's 27 kJ/mol (30%) off for Si, Ge and their compounds, and 44 (54%) too low for metals' oxides. It orders only 24 of 35 clear pairs of films rightly, and wrongly makes nitride faster than silica in dilute HF, and Ge slower than Si in H₂O₂."], "members": [{"member": "Si(OH)₃–OSiH₃", "ωB97M-V": 56.7, "PBE0-D3(BJ)": 58.3, "r²SCAN-D4": 49.1, "LC-ωPBE-D3(BJ)": 59.0, "CCSD(T)": 66.8, "ωB97M-V in C-PCM": 67.5}, {"member": "Si(OH)₃–NHSiH₃", "ωB97M-V": 46.3, "PBE0-D3(BJ)": 49.4, "r²SCAN-D4": 39.7, "LC-ωPBE-D3(BJ)": 49.3, "CCSD(T)": 53.7, "ωB97M-V in C-PCM": 48.4}, {"member": "Si(OH)₃–N(SiH₃)₂", "ωB97M-V": 61.9, "PBE0-D3(BJ)": 63.1, "r²SCAN-D4": 55.0, "LC-ωPBE-D3(BJ)": 62.5, "CCSD(T)": 74.9, "ωB97M-V in C-PCM": 76.0}, {"member": "Si(OH)₃–CH₂SiH₃", "ωB97M-V": 156.4, "PBE0-D3(BJ)": 148.8, "r²SCAN-D4": 137.4, "LC-ωPBE-D3(BJ)": 157.5, "CCSD(T)": 166.7, "ωB97M-V in C-PCM": 162.3}], "agreement": {"margin": 4.0, "all methods": {"on_each_member's_sign": {"agree": 4, "disagree": 0}, "on_each_pair's_order": {"agree": 5, "disagree": 0, "too_close_to_tell": 1}}, "PBE0-D3(BJ) against ωB97M-V": {"on_each_member's_sign": {"agree": 4, "disagree": 0}, "on_each_pair's_order": {"agree": 6, "disagree": 0}, "mean_difference": -0.425, "mean_absolute_difference_as_percent_of_the_mean_size": 4.2, "mean_absolute_difference_in_changes_between_members_as_percent_of_their_mean_size": 9.7}, "r²SCAN-D4 against ωB97M-V": {"on_each_member's_sign": {"agree": 4, "disagree": 0}, "on_each_pair's_order": {"agree": 6, "disagree": 0}, "mean_difference": -10.0, "mean_absolute_difference_as_percent_of_the_mean_size": 12.5, "mean_absolute_difference_in_changes_between_members_as_percent_of_their_mean_size": 11.3}, "LC-ωPBE-D3(BJ) against ωB97M-V": {"on_each_member's_sign": {"agree": 4, "disagree": 0}, "on_each_pair's_order": {"agree": 5, "disagree": 0, "too_close_to_tell": 1}, "mean_difference": 1.75, "mean_absolute_difference_as_percent_of_the_mean_size": 2.2, "mean_absolute_difference_in_changes_between_members_as_percent_of_their_mean_size": 2.5}, "CCSD(T) against ωB97M-V": {"on_each_member's_sign": {"agree": 4, "disagree": 0}, "on_each_pair's_order": {"agree": 6, "disagree": 0}, "mean_difference": 10.2, "mean_absolute_difference_as_percent_of_the_mean_size": 12.7, "mean_absolute_difference_in_changes_between_members_as_percent_of_their_mean_size": 5.1}, "ωB97M-V in C-PCM against ωB97M-V": {"on_each_member's_sign": {"agree": 4, "disagree": 0}, "on_each_pair's_order": {"agree": 6, "disagree": 0}, "mean_difference": 8.23, "mean_absolute_difference_as_percent_of_the_mean_size": 10.2, "mean_absolute_difference_in_changes_between_members_as_percent_of_their_mean_size": 12.2}}}, {"quantity": "the free energy of the whole reaction with the neutral reagent, between separate molecules with no explicit water at 25 °C, in kJ/mol", "methods_and_checks": ["Each cluster is a free molecule, whose name gives the bond that breaks after a dash, or as atoms 1 and 2 of its SMILES, and one step's rate isn't a film's etch rate. The functionals' values are def2-TZVPD single points by PySCF 2.15.1, in SMD water unless another continuum is named, on B3LYP-D4's structures, which a learned potential proposed, and with B3LYP-D4's vibrations. Any CCSD(T) is Psi4 1.11's DLPNO, with MP2's correction to the basis limit and ωB97M-V's solvation. The separate reactants are the cluster alone, and the etchant with its waters, each at 1 mol/L but for water, which is pure.", "Against eight measured equilibria, ωB97M-V's net reactions are 28 kJ/mol (109%) too favourable for the four in which HF replaces a borate's OH, and 6 (47%) off on average for the rest.", "Against the NBS tables (Wagman et al., J. Phys. Chem. Ref. Data 11, Suppl. 2, 1982), ωB97M-V in SMD hydrates a lone HF 14 kJ/mol (43%) too weakly, and a water 4 kJ/mol (16%) too strongly, which by itself makes the side with HF too high."], "members": [{"member": "Si(OH)₃–OSiH₃", "ωB97M-V": -29.5, "PBE0-D3(BJ)": -27.8, "r²SCAN-D4": -32.4, "LC-ωPBE-D3(BJ)": -26.5, "CCSD(T)": -28.0, "ωB97M-V in C-PCM": -26.4}, {"member": "Si(OH)₃–NHSiH₃", "ωB97M-V": -71.6, "PBE0-D3(BJ)": -68.0, "r²SCAN-D4": -76.7, "LC-ωPBE-D3(BJ)": -66.6, "CCSD(T)": -71.5, "ωB97M-V in C-PCM": -73.3}, {"member": "Si(OH)₃–N(SiH₃)₂", "ωB97M-V": -73.8, "PBE0-D3(BJ)": -70.1, "r²SCAN-D4": -79.3, "LC-ωPBE-D3(BJ)": -67.3, "CCSD(T)": -74.5, "ωB97M-V in C-PCM": -73.9}, {"member": "Si(OH)₃–CH₂SiH₃", "ωB97M-V": -129.9, "PBE0-D3(BJ)": -123.0, "r²SCAN-D4": -136.6, "LC-ωPBE-D3(BJ)": -122.5, "CCSD(T)": -131.2, "ωB97M-V in C-PCM": -133.5}], "agreement": {"margin": 4.0, "all methods": {"on_each_member's_sign": {"agree": 4, "disagree": 0}, "on_each_pair's_order": {"agree": 5, "disagree": 0, "too_close_to_tell": 1}}, "PBE0-D3(BJ) against ωB97M-V": {"on_each_member's_sign": {"agree": 4, "disagree": 0}, "on_each_pair's_order": {"agree": 5, "disagree": 0, "too_close_to_tell": 1}, "mean_difference": 3.98, "mean_absolute_difference_as_percent_of_the_mean_size": 5.2, "mean_absolute_difference_in_changes_between_members_as_percent_of_their_mean_size": 5.2}, "r²SCAN-D4 against ωB97M-V": {"on_each_member's_sign": {"agree": 4, "disagree": 0}, "on_each_pair's_order": {"agree": 5, "disagree": 0, "too_close_to_tell": 1}, "mean_difference": -5.05, "mean_absolute_difference_as_percent_of_the_mean_size": 6.6, "mean_absolute_difference_in_changes_between_members_as_percent_of_their_mean_size": 3.9}, "LC-ωPBE-D3(BJ) against ωB97M-V": {"on_each_member's_sign": {"agree": 4, "disagree": 0}, "on_each_pair's_order": {"agree": 5, "disagree": 0, "too_close_to_tell": 1}, "mean_difference": 5.48, "mean_absolute_difference_as_percent_of_the_mean_size": 7.2, "mean_absolute_difference_in_changes_between_members_as_percent_of_their_mean_size": 4.8}, "CCSD(T) against ωB97M-V": {"on_each_member's_sign": {"agree": 4, "disagree": 0}, "on_each_pair's_order": {"agree": 5, "disagree": 0, "too_close_to_tell": 1}, "mean_difference": -0.1, "mean_absolute_difference_as_percent_of_the_mean_size": 1.2, "mean_absolute_difference_in_changes_between_members_as_percent_of_their_mean_size": 3.0}, "ωB97M-V in C-PCM against ωB97M-V": {"on_each_member's_sign": {"agree": 4, "disagree": 0}, "on_each_pair's_order": {"agree": 5, "disagree": 0, "too_close_to_tell": 1}, "mean_difference": -0.575, "mean_absolute_difference_as_percent_of_the_mean_size": 2.8, "mean_absolute_difference_in_changes_between_members_as_percent_of_their_mean_size": 7.2}}}]}